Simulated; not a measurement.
{"formula": "Cu2V2O7", "space_group": "P-1", "property": "surface energy and band edges", "of": {"face": "(0 1 0)", "termination": "O, with O at 0.12 Å and Cu2O at 0.26 Å beneath it as cut"}, "method": {"name": "r²SCAN on a slab, with HSE06 for the band edges that are marked so", "program": "dft", "known_error": "Magnets with a gap are untested, and on ten faces of other crystals ionisation energies were on average 0.8 eV too low in r²SCAN and 0.4 eV off in HSE06, and up to 1.7 and 1.1 too low."}, "notes": ["The slab was started in the crystal's magnetic order, and no other was tried at the face.", "The band edges are the crystal's own, and leave out the face's states in the gap.", "The moments are sizes, for each element's outermost atoms, however deep those lie. Each is within a sphere whose radius is about 0.4 of its atom's shortest bond, so a change in that bond at the face changes the value by that alone.", "The cut breaks 17.0 Cu–O (1.98 to 2.48 Å) bonds per nm², for the two new faces together.", "The slab's atoms weren't shaken in DFT, so any distortion that orders the orbitals at the face may have been missed. In our tests with a U on six faces whose ions have a choice of orbitals, shaking lowered two surface energies, by 12 and 23%.", "The slab is bare and stoichiometric. A learned potential (PET-OMat) chose its cut and starting positions, from which r²SCAN relaxed it, with its middle held. A reconstruction may have been missed.", "The remaining notes are on the crystal's structure and ground state.", "A real form can lie above another if it is made at high pressure or temperature. DFT can also misrank two forms, as r²SCAN puts rutile above anatase, and hcp Co above bcc.", "r²SCAN can choose the wrong magnetic order, or give one to a crystal that really has none."], "caution": "The crystal's structure or ground state is in some doubt; see the notes after the results.", "structure": {"cell": {"a": 5.048, "b": 5.821, "c": 9.402, "alpha": 99.44, "beta": 97.53, "gamma": 97.27}, "sites": [["Cu", "2i", 0.2177, 0.3502, 0.4957], ["Cu", "2i", 0.2317, 0.3524, 0.9886], ["V", "2i", 0.2117, 0.7628, 0.802], ["V", "2i", 0.3342, 0.8317, 0.2818], ["O", "2i", 0.0558, 0.189, 0.1187], ["O", "2i", 0.0848, 0.6786, 0.1496], ["O", "2i", 0.1141, 0.6198, 0.6221], ["O", "2i", 0.2275, 0.044, 0.3914], ["O", "2i", 0.3995, 0.0427, 0.8083], ["O", "2i", 0.41, 0.5986, 0.8963], ["O", "2i", 0.4534, 0.6354, 0.38]], "relaxed_in": "r²SCAN", "starting_structure": "a measured one from the Crystallography Open Database", "slab": {"atoms": 66, "thickness_A": 17.0, "surface_cell": {"a": 5.05, "b": 9.4, "gamma": 82.5}}}, "values": {"surface_energy_J_per_m2": 0.56, "ionisation_energy_eV": 7.14, "electron_affinity_eV": 5.86, "ionisation_energy_hse06_eV": 8.19, "electron_affinity_hse06_eV": 4.78, "gap_at_face_eV": 1.08, "empty_surface_states_below_conduction_bottom_eV": 0.19, "tensile_surface_stress_averaged_over_directions_N_per_m": 1.0, "outer_atoms_move_out_from_slab_middle_A": {"O": -0.08}, "moment_within_spheres_of_topmost_atoms_μB": {"Cu": 0.62}, "their_moment_within_spheres_in_the_crystal_μB": {"Cu": 0.66}}, "ground_state": {"method": "r²SCAN", "program": "dft", "energy_above_hull_meV_per_atom": 6, "magnetic_order": "antiferromagnetic"}, "notes_on_the_results": {"notes": ["The remaining notes are on the crystal's structure and ground state.", "The crystal lies 6 meV per atom above another structure of this formula, a measured one (COD 9009357) in space group C2/c.", "Without a U, the gap in r²SCAN of a compound with moments on an open d shell can be several times too narrow."]}, "run_times": {"this_property": ["The learned potential PET-OMat, first guess at the structure, which DFT may not use (22 atoms): 12 s on 4 vCPUs (AMD EPYC).", "The learned potential PET-OMat, screening and relaxations of candidate slabs, 4 runs: from 2.5 min (at most 96 atoms, 1 face) to 9.6 min (at most 96 atoms, 15 faces) on 16 vCPUs, summing to 20 min.", "r²SCAN relaxation in a fixed cell, 8 runs (spin-polarised, cell with vacuum): from 66 s (44 atoms, 12 k-points, 6 steps) to 4.1 min (110 atoms, 6 k-points, 7 steps) on 16 vCPUs (AMD EPYC), summing to 15 min.", "r²SCAN single point, 15 runs (spin-polarised): from 22 s (22 atoms, 54 k-points) to 2.9 min (110 atoms, 9 k-points, cell with vacuum) on 16 vCPUs (AMD EPYC), summing to 18 min.", "r²SCAN single point with band energies, 5 runs (spin-polarised): from 16 s (22 atoms, 32 k-points, bands at 1 k-point) to 5.6 min (110 atoms, 9 k-points, bands at 17 k-points, cell with vacuum) on 16 vCPUs (AMD EPYC), summing to 18 min.", "HSE06 single point with band energies (22 atoms, 32 k-points, bands at 3 k-points, spin-polarised): 2.0 min on 16 vCPUs (AMD EPYC).", "HSE06 single point, unfinished (66 atoms, 4 k-points, spin-polarised, cell with vacuum): 5.0 h on 16 vCPUs (AMD EPYC).", "HSE06 single point, 3 runs (44 atoms, spin-polarised, cell with vacuum): from 35 min (6 k-points) to 44 min (12 k-points) on 16 vCPUs (AMD EPYC), summing to 2.0 h.", "Together these used 132 vCPU-hours.", "These runs were for 4 cuts of its faces together."]}}